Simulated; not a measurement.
{"formula": "C7H5MnNO5", "space_group": "P2_1/c", "property": "magnetic ground state among collinear orders", "method": {"name": "r²SCAN+rVV10", "program": "dft", "known_error": "On insulators without a U in our tests, it told rightly whether a magnet has a net moment or is an antiferromagnet in 124 of 135, missed measured ordered moments by 0.4 μB on average, and gave an order to 9 of 22 that really have none. Its competing phases and elements may have used any of our builds. Put on one zero, their energies agreed within 0.13 meV per atom in nine of ten, but about one magnetic run in fifty ended in another state."}, "notes": ["The moments are spins alone, and a site's is that within a sphere whose radius is about 0.4 of its atom's shortest bond.", "Without a U, the gap in r²SCAN+rVV10 of a compound with moments on an open d shell can be several times too narrow."], "caution": "Some of these results are doubtful; see the notes after them.", "values": {"magnetic_order": "antiferromagnetic", "kind_of_order_is_decided_in_this_method": true, "net_moment_μB_per_formula_unit": 0.0, "site_moments_μB": {"Mn": [4.19, -4.19]}, "list_of_orders": [{"order": "the ground state's order (spins opposed in all of the Mn–Mn pairs at 4.73 Å, none at 5.59 Å and all at 7.18 Å)", "energy_meV_per_magnetic_atom": -3.4}, {"order": "spins opposed in all of the Mn–Mn pairs at 4.73 Å, all at 5.59 Å and all at 7.18 Å", "energy_meV_per_magnetic_atom": -3.0}, {"order": "spins opposed in all of the Mn–Mn pairs at 4.73 Å, none at 5.59 Å and none at 7.18 Å", "energy_meV_per_magnetic_atom": -3.0}, {"order": "spins opposed in all of the Mn–Mn pairs at 4.73 Å, all at 5.59 Å and none at 7.18 Å", "energy_meV_per_magnetic_atom": -2.9}, {"order": "parallel spins", "energy_meV_per_magnetic_atom": 0}]}, "structure": {"cell": {"a": 6.528, "b": 14.673, "c": 9.281, "beta": 123.77}, "sites": [["N", "4e", 0.2255, 0.0897, 0.4657], ["H", "4e", 0.016, 0.654, 0.2669], ["H", "4e", 0.1706, 0.6466, 0.6052], ["H", "4e", 0.2107, 0.5107, 0.43], ["H", "4e", 0.3593, 0.6793, 0.5665], ["H", "4e", 0.4585, 0.013, 0.685], ["Mn", "4e", 0.3896, 0.2196, 0.6141], ["C", "4e", 0.0239, 0.5744, 0.793], ["C", "4e", 0.0449, 0.0883, 0.2965], ["C", "4e", 0.0616, 0.508, 0.2942], ["C", "4e", 0.1, 0.1627, 0.7934], ["C", "4e", 0.2184, 0.5734, 0.9677], ["C", "4e", 0.3094, 0.0098, 0.549], ["C", "4e", 0.3396, 0.66, 0.061], ["O", "4e", 0.1251, 0.1812, 0.9355], ["O", "4e", 0.1734, 0.2117, 0.7208], ["O", "4e", 0.3422, 0.6375, 0.6424], ["O", "4e", 0.364, 0.7205, 0.9725], ["O", "4e", 0.4106, 0.6673, 0.2163]], "relaxed_in": "r²SCAN+rVV10", "starting_structure": "a measured one from the Crystallography Open Database"}, "ground_state": {"method": "r²SCAN+rVV10", "program": "dft", "energy_above_hull_meV_per_atom": 178}, "notes_on_the_results": {"notes": ["By their coarse meshes of k-points, the list's energies can be several meV off.", "Spins are opposed in all of the Mn–Mn pairs at 4.73 Å and in none at 5.59 Å. The spins form (1 0 −2) layers 1.5 to 3.1 Å apart, two up and two down.", "This is the lowest state found from 13 collinear starts. The list's distances and energies, per Mn, are from rougher runs with fewer k-points, on the structure relaxed from parallel spins. With the full k-points, and relaxed only where that promised a gain, this state lies 3.3 meV per Mn below parallel spins. Relaxing this order promised next to no gain, so its structure is the one to which the parallel start relaxed. The list leaves out further states, from −2.0 up."]}}